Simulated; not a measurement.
{"formula": "K2NpTa3O12", "space_group": "R-3m", "property": "electric field gradients and quadrupole couplings", "method": {"name": "r²SCAN", "program": "dft", "known_error": "In our tests on 74 crystals, 83 quadrupole couplings of various elements lay typically 10% from the measured ones, and within 25% four times in five, though small ones can be far off."}, "notes": ["The gradients are for atoms at rest. Vzz is the tensor's principal value of largest size. A coupling is the size of eQVzz/h, for the isotope's tabulated quadrupole moment Q (Stone, IAEA, INDC(NDS)-0833, 2021). A site's number counts its element's sites in the structure's order. The gradients are calculated with harder PAW data than usual, which can change the gradients at elements other than Np by about a tenth.", "Spin–orbit coupling is left out, which can move the gradients at and beside Np and Ta. In our tests it moved some heavy elements' by next to nothing, and Bi's in Bi₂Se₃ by over half.", "The remaining notes are on the crystal's structure and ground state.", "Where empty 5f levels set the gap, that in r²SCAN can be far narrower than a hybrid functional's, and we haven't tested it against measurement.", "With spin–orbit coupling a gap in r²SCAN is usually too narrow, so it needn't be nearer the real one than the gap without."], "values": {"sites": {"K": {"Vzz_1e21_V_per_m2": 0.9, "asymmetry": 0.0, "isotope": "39K", "quadrupole_coupling_size_MHz": 1.31, "highest_NQR_line_MHz": 0.655}, "Np": {"Vzz_1e21_V_per_m2": 0.41, "asymmetry": 0.0, "Vzz_axis": "along c"}, "Ta": {"Vzz_1e21_V_per_m2": 27.9, "asymmetry": 0.07, "isotope": "181Ta", "quadrupole_coupling_size_MHz": 2136, "highest_NQR_line_MHz": 457}, "O1": {"Vzz_1e21_V_per_m2": -1.54, "asymmetry": 0.65, "isotope": "17O", "quadrupole_coupling_size_MHz": 0.953, "highest_NQR_line_MHz": 0.267}, "O2": {"Vzz_1e21_V_per_m2": 3.76, "asymmetry": 0.02, "isotope": "17O", "quadrupole_coupling_size_MHz": 2.33, "highest_NQR_line_MHz": 0.698}}}, "structure": {"cell": {"a": 7.374, "c": 18.789}, "sites": [["K", "6c", 0, 0, 0.4035], ["Np", "3a", 0, 0, 0], ["Ta", "9d", 0.5, 0, 0.5], ["O", "18h", 0.1265, 0.8735, 0.1852], ["O", "18h", 0.1273, 0.8727, 0.9375]], "relaxed_in": "r²SCAN", "starting_structure": "a calculated one from the Alexandria database"}, "ground_state": {"method": "r²SCAN", "program": "dft", "energy_above_hull_meV_per_atom": 76, "magnetic_order": "none"}, "run_times": {"this_property": ["r²SCAN single point with electric field gradients (18 atoms, 5×5×5 k-mesh, 800 eV cutoff): 68 s on 4 vCPUs (Intel Xeon)."]}}